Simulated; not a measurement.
{"formula": "AgVP2S6", "space_group": "P2/c", "property": "refractive index and optical absorption", "method": {"name": "r²SCAN+rVV10 by independent particles, moved to HSE06's gap, without excitons, local fields, phonons or spin–orbit coupling", "program": "dft", "known_error": "We have no test on magnets, and in our tests on 54 other crystals with direct gaps over 1.2 eV, it missed the refractive index measured below the gap by 3% on average."}, "notes": ["HSE06 can open a false gap in a magnetic chalcogenide, pnictide or intermetallic compound of V, Cr, Fe, Co or Ni that is really a metal, or make a real gap far too wide: in one of our tests three times the measured one.", "The onsets share the error of HSE06's gap. In our tests on 44 magnetic insulators of 3d metals, HSE06 missed the measured gap, mostly an edge of absorption, by 0.7 eV on average, and was usually too wide.", "The remaining notes are on the crystal's structure and ground state.", "Without a U, the gap in r²SCAN+rVV10 of a compound with moments on an open d shell can be several times too narrow.", "r²SCAN+rVV10 can choose the wrong magnetic order, or give one to a crystal that really has none."], "caution": "Some of these results are doubtful; see the notes after them.", "structure": {"cell": {"a": 6.767, "b": 10.647, "c": 5.929, "beta": 106.62}, "sites": [["Ag", "2e", 0, 0.0641, 0.25], ["V", "2e", 0, 0.4183, 0.25], ["P", "4g", 0.1705, 0.2529, 0.8003], ["S", "4g", 0.2284, 0.421, 0.991], ["S", "4g", 0.2402, 0.2694, 0.4882], ["S", "4g", 0.2826, 0.1023, 0.9851]], "relaxed_in": "r²SCAN+rVV10", "starting_structure": "a measured one from the Crystallography Open Database"}, "values": {"refractive_index_at_long_wavelengths": 2.66, "electronic_permittivity": 7.07, "refractive_index_at_589_nm": 2.67, "refractive_index_at_589_nm_by_polarisation": {"perpendicular to the bc plane": 2.38, "along b": 2.84, "along c": 2.81}, "birefringence_at_long_wavelengths": 0.468, "birefringence_at_589_nm": 0.456, "abbe_number": null, "onset_of_direct_absorption_at_1_per_μm_eV": 1.65, "onset_above_band_gap_eV": 0.12, "onset_of_direct_absorption_at_10_per_μm_eV": 1.78, "direct_absorption_at_589_nm_per_μm": 8.7, "efficiency_of_an_ideal_solar_cell_0.5_μm_thick_by_direct_absorption_percent": 27.1}, "ground_state": {"method": "r²SCAN+rVV10", "program": "dft", "energy_above_hull_meV_per_atom": 0, "magnetic_order": "antiferromagnetic"}, "notes_on_the_results": {"notes": ["Every transition is moved up by 1.12 eV, which makes the least direct gap 1.59 eV, as in HSE06. The band gap in HSE06 is 1.53 eV, and without phonons nothing is absorbed between the two.", "The transition across r²SCAN+rVV10's least direct gap, at Γ, is forbidden or nearly so: its Kane energy 2|p|²/m is under 0.01 eV. No transition at that point up to 3.0 eV higher has a mean Kane energy of 1 eV.", "Some polarisation reaches 1 per μm at 1.64 eV, and at 1.76 eV all of them do, a spread of 0.12 eV.", "Up to 9 eV, the mean ε₂, smoothed, has peaks of 2.6 at 1.8 eV, 5.7 at 4.3 eV and 7.8 at 6.9 eV.", "Light of 589 nm lies above the direct gap, so the index there is the real part of a complex one, which we haven't tested and which can change fast with the wavelength. The mean index rises by 0.3286 from 656 to 486 nm, for an Abbe number of 5.0, which doesn't count, since the crystal absorbs at or near those wavelengths.", "Sunlight (AM1.5G) offers 28.0 mA/cm² above the band gap of 1.53 eV, of which a film 500 nm thick on a mirror, with no reflection at its front, absorbs 24.0. With only the radiative loss of a perfect absorber with that gap, a film's efficiency would be 27.1%. That is as uncertain as the absorption near the edge.", "The shift exceeds the gap that it corrects, so the strength of the absorption near the edge is uncertain. Where that absorption is strong, the index is uncertain too, even at long wavelengths. In a magnet one shift for all transitions is crude, and those within an ion's own shell, which colour many such crystals, are missing. Local fields would lower the index and the absorption most for light polarised perpendicular to its layers. In our tests on four layered semiconductors, that index less the one within the layers was 0.2 to 0.6 too high, so a large birefringence may be half the real one, and a small one many times too small or of the wrong sign.", "The remaining notes are on the crystal's structure and ground state.", "Against the structure on which the magnetic orders were first compared, the lowest one's relaxation strains the crystal by up to 1.5% and shifts atoms by up to 0.13 Å."]}, "run_times": {"this_property": ["HSE06 single point with band energies (20 atoms, 18 k-points, bands at 5 k-points, spin-polarised): 4.5 min on 16 vCPUs (AMD EPYC).", "r²SCAN+rVV10 single point with independent-particle optics, 2 runs (20 atoms, 100 k-points, spin-polarised): 2.0 min (1 k-point for the optics, 35 empty bands) and 20 min (89 empty bands) on 16 vCPUs.", "Together these used 7.1 vCPU-hours."]}}